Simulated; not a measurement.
{"formula": "LaAlO3", "space_group": "Imma", "property": "lattice thermal conductivity", "of": {"temperature_K": 600}, "method": {"name": "the phonons' Boltzmann equation with three-phonon, four-phonon and isotope scattering, and wave-like tunnelling between branches, on forces from r²SCAN", "program": "The DFT code, phono3py 4.13 and FourPhonon 1.3, with our own scripts for the force constants", "known_error": "In our test of r²SCAN near 300 K on 7 crystals with such strongly damped phonons, it was typically a factor of 1.4 from the measured value, and mostly too low."}, "notes": ["The conductivity is a mean over directions, for the perfect lattice as it is at 0 K, whether or not that survives to this temperature.", "The force constants were fitted to the forces in 128 randomly displaced supercells, with Born charges found by perturbation theory with r²SCAN.", "The strongest bonds set the cubic forces' share, which says little of a loosely held atom.", "The carriers' medians are weighted by the heat that each mode carries, and that of the free path needn't be the product of the other two. These medians follow whichever modes still carry the heat, so more scattering can raise them.", "Branches are counted from the lowest at each wavevector.", "The phonons' mesh has 810 wavevectors, and a listed mode's share of the heat is that of all its equivalent wavevectors together. The modes nearest Γ also stand for the longer waves that the mesh misses, so their shares, and those of the lowest frequencies, depend on the mesh. The four-phonon rates are sampled at random, so the lifetime and share of a mode that is scattered mostly that way can be far off.", "Tunnelling between branches is in the conductivity, and is left out of the shares of the heat and of the medians.", "The grains' walls are taken to scatter every phonon. The values by axis within one grain have the bulk crystal's tunnelling.", "An element's sites are numbered in the order in which the structure lists them.", "Wavevectors q are in the reciprocal axes of the conventional cell. After ≡ comes the shortest equivalent one.", "The remaining notes are on the crystal's structure and ground state.", "The gap in r²SCAN is typically 20 to 30% too narrow, by our tests."], "caution": "Some of these results are doubtful; see the notes after them.", "structure": {"cell": {"a": 5.36, "b": 7.572, "c": 5.374}, "sites": [["La", "4e", 0, 0.25, 0.4993], ["Al", "4a", 0, 0, 0], ["O", "4e", 0, 0.25, 0.9641], ["O", "8g", 0.25, 0.0183, 0.25]], "relaxed_in": "r²SCAN", "starting_structure": "a calculated one from the Materials Project"}, "values": {"conductivity_W_per_m_K": 5.6, "conductivity_by_axis_W_per_m_K": {"a": 5.9, "b": 5.2, "c": 5.7}, "isotopically_pure_conductivity_W_per_m_K": 5.6, "conductivity_in_100_nm_grains_W_per_m_K": 5.2, "conductivity_by_axis_within_one_100_nm_grain_W_per_m_K": {"a": 5.5, "b": 4.9, "c": 5.2}, "frequency_below_which_heat_is_carried_in_100_nm_grains_cm-1": {"50%": 261, "90%": 512}, "percent_of_heat_by_the_lowest_three_branches_in_100_nm_grains": 27, "lattice_thermal_diffusivity_mm2_per_s": 1.6, "isochoric_heat_capacity_MJ_per_m3_K": 3.5, "heat_carriers": {"median_free_path_nm": 1.8, "median_speed_km_per_s": 3.7, "median_lifetime_ps": 0.46, "percent_of_heat_capacity_that_carries_half_the_heat": 12}, "frequency_below_which_heat_is_carried_cm-1": {"50%": 237, "90%": 499}, "percent_of_heat_by_frequency_cm-1": {"0 to 100": 30, "100 to 200": 14, "200 to 300": 16, "300 to 400": 13, "400 to 500": 17, "500 to 600": 8, "over 600": 2}, "percent_of_heat_by_branch": {"1": 10, "2": 14, "3": 7, "4": 3, "5": 2, "6": 2, "7 to 30": 62}, "modes_that_carry_the_most_heat": [{"branch": 2, "at": "q = (0, 0, 1/9)", "equivalent_wavevectors": 2, "frequency_cm-1": 34, "speed_km_per_s": 4.7, "lifetime_ps": 22, "percent_of_heat": 1.6}, {"branch": 3, "at": "q = (0, 0, 1/9)", "equivalent_wavevectors": 2, "frequency_cm-1": 51, "speed_km_per_s": 7.0, "lifetime_ps": 9.5, "percent_of_heat": 1.6}, {"branch": 3, "at": "q = (1/9, 0, 0)", "equivalent_wavevectors": 2, "frequency_cm-1": 53, "speed_km_per_s": 7.4, "lifetime_ps": 6.7, "percent_of_heat": 1.2}, {"branch": 2, "at": "q = (0, 1/5, 0)", "equivalent_wavevectors": 2, "frequency_cm-1": 42, "speed_km_per_s": 4.4, "lifetime_ps": 12, "percent_of_heat": 1.1}, {"branch": 2, "at": "q = (1/9, 0, 1/9)", "equivalent_wavevectors": 4, "frequency_cm-1": 46, "speed_km_per_s": 4.2, "lifetime_ps": 9.9, "percent_of_heat": 1.1}, {"branch": 2, "at": "q = (1/9, 1/5, 0)", "equivalent_wavevectors": 4, "frequency_cm-1": 48, "speed_km_per_s": 4.0, "lifetime_ps": 9.2, "percent_of_heat": 1.1}, {"branch": 2, "at": "q = (1/9, 1/5, 1/9)", "equivalent_wavevectors": 8, "frequency_cm-1": 59, "speed_km_per_s": 3.8, "lifetime_ps": 6.1, "percent_of_heat": 1.1}, {"branch": 1, "at": "q = (1/9, 0, 1/9)", "equivalent_wavevectors": 4, "frequency_cm-1": 46, "speed_km_per_s": 4.3, "lifetime_ps": 9.1, "percent_of_heat": 1.0}], "heat_capacity_weighted_anharmonic_linewidth_percent_of_frequency": 4.7, "cubic_forces_at_classical_thermal_displacements_percent_of_harmonic": 16, "four_phonon_percent_of_heat_carrying_phonons_scattering": 16, "tunnelling_percent_of_conductivity": 18}, "measured": ["The measured thermal conductivity of the lattice is 11.5 W/(m K), near room temperature, by the heated-bar method, on a single crystal, for the crystal whose published structure has space group R-3c (Stanimirovic et al., Journal of Materials Research, 2001).", "Defects scatter too, so a real sample's value tends to lie below a perfect crystal's."], "ground_state": {"method": "r²SCAN", "program": "dft", "energy_above_hull_meV_per_atom": 0, "magnetic_order": "none"}, "notes_on_the_results": {"notes": ["The conductivity would be 19% higher without four-phonon scattering, and 2% lower in the relaxation-time approximation.", "Our own correction for the longest sound waves, which phono3py's mesh samples poorly, gives 5% of the conductivity.", "Tunnelling isn't calculated again for the mean values without four-phonon scattering, with one isotope of each element and in grains, but is held at 1.0 W/(m K).", "By the fitted force constants, the lowest optical mode at Γ is 30 cm⁻¹, with 100% of its kinetic energy on O (100% on O2); and the lowest mode of the waves that double the cell, at the zone-boundary point q = (0, 0, 1) ≡ (0, 1, 0), is 79 cm⁻¹, moving the atoms mostly along a, with 71% of its kinetic energy on La and 29% on O (28% on O2). Under 40 cm⁻¹ the fit can be off by tens of cm⁻¹, and can hide a weak instability. But a separate calculation by frozen waves gave 16 cm⁻¹ for the lowest optical mode at Γ. So at least one of the two calculations is off there, and the conductivity may be too.", "At 600 K its phonons are strongly damped. Heat then also shifts their frequencies, which is left out, and can change the value by a third or more.", "In its harmonic spectrum, by frozen waves, a mode at Γ or on the zone's boundary is too soft, beside the calculation's noise, to be sure of its frequency or that it's real."]}, "run_times": {"this_property": ["Drawing of randomly displaced supercells: 1 s on 4 vCPUs (Intel Xeon).", "r²SCAN single point, 130 runs: from 11 s (30 atoms, 9 k-points) to 67 s (50 atoms, 2×2×2 k-mesh) on 4 vCPUs (AMD EPYC), summing to 59 min.", "r²SCAN single point, 2 runs (50 atoms, 12 k-points): 13 to 14 s each on 16 vCPUs (AMD EPYC).", "r²SCAN DFPT permittivity and Born charges with their ground state (10 atoms, 72 k-points, further k-points of its own for the field's response): 24 s on 4 vCPUs (AMD EPYC).", "phono3py and FourPhonon, phonon Boltzmann transport with three-phonon scattering and randomly sampled four-phonon processes, after a fit of force constants to given forces (10 atoms, 810 three-phonon q-points): 3.5 min on 16 vCPUs (Intel Xeon).", "Together these used 5.0 vCPU-hours."]}}